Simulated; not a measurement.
{"formula": "C13H16O2", "space_group": "P2_1", "property": "effective masses", "method": {"name": "r²SCAN+rVV10 without spin–orbit coupling or phonons, as the bare bands' conductivity masses, averaged over each edge's carriers at 300 K", "program": "The DFT code and BoltzTraP2 26.3.1"}, "notes": ["A carrier's mass is the harmonic mean over directions.", "The distance to the next band is the least at one k-point, among the states within 0.1 eV of the edge.", "A density-of-states mass gives the effective density of states at 300 K, and can lie under the conductivity mass where a band isn't parabolic.", "Values are capped at 50 mₑ. A heavier mass is only rough, and the interpolation's noise can make it far too light.", "Coordinates of k are in the reciprocal axes of the conventional cell.", "The remaining notes are on the crystal's structure and ground state.", "In a crystal of molecules, the gap in r²SCAN+rVV10 was typically 35 to 45% narrower than by G₀W₀ in our tests."], "structure": {"cell": {"a": 6.62, "b": 11.864, "c": 6.825, "beta": 109.35}, "sites": [["C", "2a", 0.0098, 0, 0.2537], ["C", "2a", 0.0217, 0.9708, 0.0499], ["C", "2a", 0.1171, 0.5132, 0.126], ["C", "2a", 0.1594, 0.584, 0.7385], ["C", "2a", 0.2261, 0.6632, 0.9244], ["C", "2a", 0.2869, 0.5957, 0.13], ["C", "2a", 0.3199, 0.3028, 0.5355], ["C", "2a", 0.3473, 0.6793, 0.3117], ["C", "2a", 0.3479, 0.1428, 0.8093], ["C", "2a", 0.3779, 0.1852, 0.0293], ["C", "2a", 0.4079, 0.7448, 0.9269], ["C", "2a", 0.4593, 0.2377, 0.7199], ["C", "2a", 0.4914, 0.0392, 0.8279], ["H", "2a", 0.0871, 0.7155, 0.9181], ["H", "2a", 0.1461, 0.9113, 0.0494], ["H", "2a", 0.0998, 0.63, 0.5918], ["H", "2a", 0.1088, 0.4852, 0.2751], ["H", "2a", 0.1819, 0.1279, 0.7145], ["H", "2a", 0.1819, 0.3394, 0.5659], ["H", "2a", 0.2235, 0.7407, 0.3101], ["H", "2a", 0.2574, 0.2476, 0.0322], ["H", "2a", 0.296, 0.5334, 0.7319], ["H", "2a", 0.2616, 0.2473, 0.4007], ["H", "2a", 0.3609, 0.7995, 0.7902], ["H", "2a", 0.3946, 0.633, 0.4587], ["H", "2a", 0.3762, 0.1167, 0.1356], ["H", "2a", 0.4133, 0.3702, 0.4974], ["H", "2a", 0.4479, 0.9924, 0.6822], ["H", "2a", 0.4866, 0.9814, 0.9504], ["O", "2a", 0.1261, 0.9547, 0.413], ["O", "2a", 0.4538, 0.8151, 0.1078]], "relaxed_in": "r²SCAN+rVV10", "starting_structure": "a measured one from the Crystallography Open Database"}, "values": {"electron_mass_mₑ": 12, "electron_masses_by_direction_mₑ": {"at 9° from [10−1]": 6.9, "at 7° from [101]": 10, "along b": "over 50"}, "electron_density_of_states_mass_mₑ": 8.0, "effective_density_of_conduction_states_at_300_K_per_cm3": 5.7e+20, "conduction_bottom_at": "Γ", "distance_to_the_next_conduction_band_eV": 0.0, "hole_mass_mₑ": 6.3, "hole_masses_by_direction_mₑ": {"at 2° from c": 4.0, "along b": 5.1, "at 2° from the normal to the bc plane": 38}, "hole_density_of_states_mass_mₑ": 7.6, "effective_density_of_valence_states_at_300_K_per_cm3": 5.3e+20, "valence_top_at": "near k = (0.3, 0.01, −0.44)", "distance_to_the_next_valence_band_eV": 0.0}, "ground_state": {"method": "r²SCAN+rVV10", "program": "dft", "energy_above_hull_meV_per_atom": 154, "magnetic_order": "none"}, "notes_on_the_results": {"notes": ["Electrons, whose edge lies at Γ: 6.88 mₑ at 9° from [10−1], 10.2 at 7° from [101] and 62 along b, with a harmonic mean of 11.6. Their density-of-states mass, with all bands and valleys, is 7.98 mₑ. At the edge's own wavevector, the next band lies 0.04 eV higher. Among the states within 0.1 eV of the edge, that vertical distance falls to zero.", "The remaining notes are on the crystal's structure and ground state.", "Its volume ends 8% smaller than in the measured structure from which it began. The calculation leaves out thermal and zero-point expansion."], "on_the_method": {"known_error": "We have no test on crystals of molecules or on bands as narrow as its electrons' and holes', whose masses depend strongly on the functional, and whose real carriers often hop as small polarons."}}, "run_times": {"this_property": ["r²SCAN+rVV10 single point with band energies, 5 runs (62 atoms, 18 k-points): from 13 s (bands at 1 k-point) to 2.5 min (bands at 320 k-points) on 16 vCPUs (Intel Xeon), summing to 6.6 min.", "BoltzTraP2, band interpolation and Boltzmann transport (62 atoms, 4 bands, 200 irreducible k-points): 2 s on 4 vCPUs (AMD EPYC).", "Together these used 1.8 vCPU-hours."]}}